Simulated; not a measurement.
{"formula": "Y6Ni2Rh", "space_group": "Immm", "property": "Bader charges", "method": {"name": "r²SCAN, with Bader's analysis of the density", "program": "our DFT code", "known_error": "In our tests on over 100 crystals, our DFT code's and VASP's mean charges of an element differed by 0.01 e in the median, and by about 0.3 e at most, in perchlorates, where our DFT code's match a calculation with all the electrons."}, "notes": ["Sites are numbered by element in the order of the structure's list, and are given only where an element's atoms differ by 0.05 e or more.", "A Bader charge is not an oxidation state: in a salt it's usually smaller, and in an alloy it also counts how the atoms share the space.", "Our own script averages the atoms' charges, and gives any maximum of the density on a bond between two like atoms of a non-metal or metalloid to those atoms.", "Electrons between the atoms, as in an electride, count as an atom's unless the density has a maximum there."], "structure": {"cell": {"a": 9.505, "b": 9.539, "c": 9.461}, "sites": [["Y", "8l", 0, 0.3167, 0.26], ["Y", "8m", 0.1878, 0, 0.171], ["Y", "8n", 0.2606, 0.3264, 0], ["Ni", "4g", 0, 0.1648, 0], ["Ni", "4i", 0, 0, 0.383], ["Rh", "2b", 0, 0.5, 0.5], ["Rh", "2d", 0.5, 0, 0.5]], "relaxed_in": "r²SCAN", "starting_structure": "a calculated one from the Alexandria database"}, "values": {"mean_charges_e": {"Y": 1.1, "Ni": -1.87, "Rh": -2.85}, "charges_of_unlike_sites_e": {"Y1": 0.89, "Y2": 1.22, "Y3": 1.18, "Rh1": -2.88, "Rh2": -2.82}, "mean_basin_volumes_Å3": {"Y": 20.7, "Ni": 25.7, "Rh": 38.6}}, "ground_state": {"method": "r²SCAN", "program": "our DFT code", "energy_above_hull_meV_per_atom": 38, "magnetic_order": "none"}, "run_times": {"this_property": ["Our DFT code, r²SCAN single point with Bader charges (18 atoms, 6×6×6 k-mesh): 22 s on 16 vCPUs (AMD EPYC)."]}}